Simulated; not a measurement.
{"formula": "Ti4Pd", "space_group": "I4/mmm", "property": "plasma frequency and Fermi velocity", "method": {"name": "r²SCAN", "program": "The DFT code and BoltzTraP2 26.3.1", "known_error": "In our tests on 28 metals, its plasma frequencies missed the measured ones by 13% in the median and were mostly too high, most of all in the magnets Fe and FeSn, at 1.7 and 2.6 times the measured."}, "notes": ["BoltzTraP2 interpolated the bands from 1454 irreducible k-points. The sums over the Fermi surface are at 300 K, without spin–orbit coupling. The plasma frequency is Drude's, unscreened. All electrons are taken to have one mean free path λ, which isn't calculated. Correlations that make electrons heavier are left out.", "These are the figures of the magnetic order that is given, and can change much with that order.", "The remaining notes are on the crystal's structure and ground state.", "r²SCAN can give a metal moments that are too large, or that the real one lacks, and can choose the wrong order."], "caution": "The crystal's structure or ground state is in some doubt; see the notes after the results.", "structure": {"cell": {"a": 3.168, "c": 16.468}, "sites": [["Ti", "4e", 0, 0, 0.1977], ["Ti", "4e", 0, 0, 0.4031], ["Pd", "2a", 0, 0, 0]], "relaxed_in": "r²SCAN", "starting_structure": "a calculated one from the Materials Project"}, "values": {"plasma_frequency_eV": 2.91, "rms_fermi_velocity_1e5_m_per_s": 2.5, "resistivity_times_mean_free_path_1e-16_ohm_m2": 15.6, "lowest_plasma_frequency_eV": 2.62, "highest_plasma_frequency_eV": 3.04, "resistivity_times_mean_free_path_along_best_axis_1e-16_ohm_m2": 14.2, "resistivity_times_mean_free_path_along_worst_axis_1e-16_ohm_m2": 19.6}, "ground_state": {"method": "r²SCAN", "program": "dft", "energy_above_hull_meV_per_atom": 39, "magnetic_order": "antiferromagnetic"}, "notes_on_the_results": {"notes": ["The plasma frequency is 3.04 eV in the ab plane and 2.62 along c, with a root mean square of 2.91. On their own k-mesh, these sums have 0.85 states per eV and atom at the Fermi level.", "The resistivity times λ is 14.2 × 10⁻¹⁶ Ω m² in the ab plane and 19.6 along c, with a harmonic mean of 15.6.", "The remaining notes are on the crystal's structure and ground state.", "The crystal's relaxation moved far from the starting structure.", "In its magnetic order, a distortion strains the crystal by up to 0.7%, which is averaged out in the structure that is given."]}, "run_times": {"this_property": ["r²SCAN single point with band energies, 9 runs (10 atoms, 512 k-points, spin-polarised): from 77 s (bands at 96 k-points) to 3.8 min (bands at 320 k-points) on 16 vCPUs (AMD EPYC), summing to 18 min.", "BoltzTraP2, band interpolation and Boltzmann transport, 4 runs (10 atoms, 20 bands): from 6 s (216 irreducible k-points) to 16 s (1,454 irreducible k-points) on 4 vCPUs (Intel Xeon), summing to 36 s.", "Together these used 4.8 vCPU-hours."]}}